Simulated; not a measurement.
{"formula": "LiCoInF6", "space_group": "P4_2nm", "property": "magnetic ground state among collinear orders", "method": {"name": "r²SCAN+U (U = 2.3 eV on Co)", "program": "dft", "known_error": "On oxides and halides with a U in our tests, it told rightly whether a magnet has a net moment or is an antiferromagnet in 158 of 184, missed measured ordered moments by 0.3 μB on average, and gave an order to 10 of 11 that really have none. Its competing phases and elements may have used any of our builds. Put on one zero, their energies agreed within 0.13 meV per atom in nine of ten, but about one magnetic run in fifty ended in another state."}, "notes": ["The moments are spins alone, and a site's is that within a sphere whose radius is about 0.4 of its atom's shortest bond.", "In our tests on five chlorides and bromides, the gap in r²SCAN with a U was up to 1.5 eV too narrow. We have tested no fluoride, whose gap may be several eV too narrow."], "caution": "Some of these results are doubtful; see the notes after them.", "values": {"magnetic_order": "antiferromagnetic", "kind_of_order_is_decided_in_this_method": false, "net_moment_μB_per_formula_unit": 0.0, "site_moments_μB": {"Co": [2.65, -2.65]}, "list_of_orders": [{"order": "the ground state's order (spins opposed in half of the Co–Co pairs at 4.76 Å and half at 5.83 Å)", "energy_meV_per_magnetic_atom": -0.3}, {"order": "spins opposed in all of the Co–Co pairs at 4.76 Å and half at 5.83 Å", "energy_meV_per_magnetic_atom": 0.0}, {"order": "parallel spins", "energy_meV_per_magnetic_atom": 0}, {"order": "spins opposed in none of the Co–Co pairs at 4.76 Å and half at 5.83 Å", "energy_meV_per_magnetic_atom": 0.1}]}, "structure": {"cell": {"a": 4.759, "c": 9.519}, "sites": [["Li", "2a", 0, 0, 0], ["Co", "2a", 0, 0, 0.331], ["In", "2a", 0, 0, 0.6648], ["F", "4c", 0.1915, 0.1915, 0.1639], ["F", "4c", 0.1982, 0.1982, 0.4961], ["F", "4c", 0.1993, 0.1993, 0.8325]], "relaxed_in": "r²SCAN+U (U = 2.3 eV on Co)", "starting_structure": "a calculated one from the Alexandria database"}, "ground_state": {"method": "r²SCAN+U", "program": "dft", "energy_above_hull_meV_per_atom": 7}, "notes_on_the_results": {"notes": ["By their coarse meshes of k-points, the list's energies can be several meV off.", "The lowest orders that were compared lie within 1 meV per magnetic atom of each other, so in this method the crystal would order only below about 10 K, if at all, unless other pairs of spins couple more strongly.", "The magnetic order is undecided, since the lowest states are too close to rank with confidence. One of them has a net moment of 3.0 μB per formula unit, and the values are for another. Spins are opposed in half of the Co–Co pairs at 4.76 Å and in half at 5.83 Å. The spins form (100) layers 2.4 Å apart, two up and two down.", "This is the lowest state found from eight collinear starts. The list's distances and energies, per Co, are from rougher runs with fewer k-points, on the structure relaxed from parallel spins. With the full k-points, and relaxed only where that promised a gain, this state lies 0.3 meV per Co below parallel spins. Relaxing this order promised next to no gain, so its structure is the one to which the parallel start relaxed. The gap depends on the order: in r²SCAN+U and on the same k-points, another state, with a net moment of 3.0 μB per formula unit, has a gap that is 0.10 eV narrower. The list leaves out further states, from +0.2 up.", "The electrons with a U may settle in several states, and this is the lowest that a search found in this cell."]}}